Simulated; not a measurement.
{"material": "amorphous Si₆₀Mg₄₀ oxynitride with 44% N", "family": "silicate glasses and oxynitrides", "design": {"base": "Si", "second": "Mg", "second_percent": 40, "third": null, "third_percent": 0, "fourth": null, "fourth_percent": 0, "nitrogen": 44}, "nominal_atomic_percent": {"Mg": 17.3, "N": 24.96, "O": 31.77, "Si": 25.96}, "method": "One cell of this glass, which learned potentials quenched from the melt and DFT then relaxed. One cell's values scatter about the glass's. Springs kept the hot anions from pairing. So fast a quench leaves more disorder than a real glass has, and the composition may really crystallise or unmix. VASP then calculated the cells in r²SCAN+rVV10 at one k-point, without spin. A cell counts as relaxed if no force is over 0.15 eV/Å. A learned potential proposes how the ions follow a strain or a field, and directions in which it slides are pinned. That can leave one cell's modulus a fifth too high. The moduli are Voigt's averages, an upper bound. Neighbours are counted within 1.32 times the cation's usual distance to its three nearest anions, and their means are over the cations. The mean bond length averages each kind of bond's median. The formation energy is from the elements' crystals and molecules, whose runs had their own cutoff and k-meshes, with no correction. The electrons' responses are plain r²SCAN's. The spectrum is of independent electrons on a finer mesh, with the empty bands raised by HSE06's shift. Tauc's line is fitted where α is 30,000 to 200,000 per cm, and no gap is given where it ends well below the cells' lowest transitions. The index is at 633 nm, from ε∞ in a finite field, with that spectrum's dispersion.", "check_against_measurements": {"summary": "Against measurements on dense films and bulk glasses of oxides and oxynitrides, this method's mean error, and its root-mean-square error in a change, were: density 1% low and 5% (45 cases); Young's modulus 18% low and 21% (29 cases); index 1% high and 3% (34 cases); dielectric constant κ 3% low and 37% (76 cases); Tauc gap 13% low and 23% (31 cases, and 1 with no value). Over amorphous materials of all sorts, they were 1% high and 2% for 50 bond lengths, and 1% high and 13% for 53 coordination numbers. No formation energy or thermal conductivity was compared.", "properties": {"density": {"bar": "met", "least_change_taken_as_resolved": "12%"}, "Young's modulus": {"bar": "missed, with an error in a change of 21% (23% among films), against a bar of 11% and 64% for predicting no change", "least_change_taken_as_resolved": "26%"}, "refractive index": {"bar": "missed, with an error in a change of 4.1% among films, against a bar of 3.5% and 19% for predicting no change", "least_change_taken_as_resolved": "7%"}, "dielectric constant κ": {"bar": "missed, with an error in a change of 37% (45% among films), against a bar of 15% and 90% for predicting no change", "least_change_taken_as_resolved": "45%"}, "Tauc gap": {"bar": "missed, with an error in a change of 23%, against a bar of 9% and 39% for predicting no change", "least_change_taken_as_resolved": "26%"}, "mean bond length": {"bar": "missed, with an error in a change of 2.7% among films, against a bar of 2% and 22% for predicting no change", "least_change_taken_as_resolved": "4%"}, "mean coordination number": {"bar": "missed, with an error in a change of 13% (15% among films), against a bar of 10% and 69% for predicting no change", "least_change_taken_as_resolved": "17%"}}}, "atoms_in_the_cell": {"Mg": 18, "N": 26, "O": 33, "Si": 27}, "density_g_per_cm3": 2.853, "youngs_modulus_gpa": 153.235, "mean_coordination": 4.267, "mean_bond_length_angstrom": 1.856, "formation_energy_ev_per_atom": -2.143, "static_dielectric_constant": 8.472, "refractive_index": 1.774, "tauc_gap_ev": 5.134, "bulk_modulus_gpa": 108.883, "shear_modulus_gpa": 60.546, "electronic_dielectric_constant": 3.081, "hse06_gap_between_levels_at_gamma_ev": 4.303, "failures": [], "structure_from_the_learned_potential": {"cubic_cell_side_angstrom": 10.688, "positions_angstrom": {"Mg": [[6.406, 7.611, 9.781], [4.501, 2.586, 6.511], [5.146, 0.823, 3.619], [1.795, 5.149, 0.965], [10.1, 0.461, 5.787], [10.2, 6.568, 9.512], [0.212, 8.174, 2.12], [6.881, 5.325, 5.631], [8.114, 10.447, 8.503], [4.862, 6.123, 1.889], [10.072, 10.543, 0.631], [3.023, 2.687, 3.173], [2.205, 8.49, 6.796], [8.287, 8.743, 4.224], [5.065, 8.068, 4.789], [9.307, 2.095, 9.914], [3.06, 1.805, 9.056], [4.439, 1.453, 0.846]], "N": [[7.385, 1.096, 9.941], [0.938, 4.019, 7.186], [8.869, 5.21, 3.807], [0.872, 10.255, 7.034], [3.421, 4.025, 8.727], [8.873, 7.956, 6.028], [3.05, 3.634, 5.144], [8.736, 3.606, 5.989], [4.448, 9.303, 3.281], [0.873, 6.438, 2.958], [3.243, 6.722, 4.618], [1.044, 1.709, 5.45], [6.664, 3.665, 4.454], [10.509, 1.874, 0.86], [2.55, 0.979, 0.24], [8.978, 2.443, 3.214], [8.395, 0.15, 1.678], [6.685, 5.048, 2.004], [6.615, 9.25, 5.598], [7.901, 6.297, 10.528], [6.074, 3.974, 10.123], [5.013, 2.462, 2.436], [0.14, 7.969, 8.173], [9.108, 3.12, 8.329], [8.088, 0.83, 6.653], [8.386, 7.583, 2.459]], "O": [[2.963, 0.727, 3.245], [6.538, 6.787, 6.918], [10.51, 4.371, 1.932], [1.057, 5.31, 9.756], [5.652, 10.462, 1.115], [3.794, 5.384, 0.449], [1.712, 8.778, 3.637], [5.049, 6.208, 8.941], [3.108, 1.354, 7.235], [6.535, 6.689, 4.172], [1.297, 2.763, 9.575], [4.534, 4.89, 3.419], [9.945, 10.486, 9.305], [1.788, 9.571, 9.446], [0.516, 4.237, 4.544], [5.37, 1.058, 5.633], [3.437, 9.135, 0.706], [9.704, 5.79, 7.419], [4.804, 5.25, 6.252], [0.961, 9.734, 1.277], [4.854, 1.652, 9.642], [2.138, 3.292, 1.49], [0.833, 7.267, 5.684], [7.117, 0.598, 4.0], [7.21, 8.757, 8.27], [2.879, 10.073, 5.477], [10.003, 7.868, 0.369], [6.459, 2.685, 7.751], [5.505, 7.766, 1.12], [9.482, 10.401, 4.074], [8.478, 3.557, 0.604], [4.035, 7.774, 7.026], [7.601, 9.015, 0.069]], "Si": [[0.424, 9.599, 8.515], [1.718, 4.177, 8.747], [2.173, 10.04, 0.273], [4.494, 4.795, 9.775], [4.942, 6.525, 7.333], [1.439, 2.216, 0.491], [4.769, 9.1, 1.627], [8.44, 7.661, 0.773], [1.998, 0.621, 6.326], [9.884, 4.15, 7.234], [9.612, 3.012, 1.713], [7.627, 6.179, 3.058], [8.554, 0.741, 3.205], [10.547, 5.159, 3.384], [3.759, 5.152, 4.881], [8.335, 3.612, 4.324], [2.928, 9.922, 3.82], [7.379, 8.253, 6.74], [1.707, 7.203, 4.232], [1.425, 3.342, 5.624], [6.264, 2.348, 9.41], [5.789, 3.79, 3.025], [10.201, 7.286, 6.771], [8.043, 2.487, 7.158], [7.228, 10.612, 0.546], [6.774, 0.259, 5.638], [7.319, 4.763, 0.395]]}}, "structure_relaxed_by_dft": {"cubic_cell_side_angstrom": 10.672, "positions_angstrom": {"Mg": [[6.397, 7.609, 9.765], [4.507, 2.581, 6.504], [5.146, 0.827, 3.606], [1.781, 5.143, 0.956], [10.087, 0.449, 5.782], [10.167, 6.56, 9.506], [0.208, 8.175, 2.136], [6.857, 5.312, 5.624], [8.099, 10.425, 8.491], [4.845, 6.126, 1.908], [10.058, 10.501, 0.637], [3.037, 2.692, 3.153], [2.206, 8.491, 6.802], [8.271, 8.739, 4.214], [5.06, 8.051, 4.789], [9.326, 2.048, 9.88], [3.049, 1.799, 9.034], [4.434, 1.455, 0.831]], "N": [[7.373, 1.099, 9.922], [0.938, 4.008, 7.171], [8.849, 5.205, 3.795], [0.881, 10.238, 7.033], [3.418, 4.029, 8.71], [8.856, 7.919, 5.999], [3.043, 3.619, 5.135], [8.729, 3.601, 5.981], [4.45, 9.297, 3.275], [0.859, 6.437, 2.969], [3.248, 6.715, 4.6], [1.034, 1.7, 5.427], [6.654, 3.656, 4.45], [10.497, 1.863, 0.866], [2.548, 0.974, 0.234], [8.969, 2.438, 3.204], [8.38, 0.136, 1.678], [6.67, 5.049, 1.997], [6.6, 9.234, 5.591], [7.904, 6.29, 10.509], [6.065, 3.973, 10.107], [5.028, 2.452, 2.413], [0.1, 7.968, 8.173], [9.088, 3.114, 8.322], [8.073, 0.826, 6.645], [8.368, 7.582, 2.458]], "O": [[2.954, 0.734, 3.232], [6.52, 6.773, 6.902], [10.499, 4.372, 1.919], [1.039, 5.302, 9.739], [5.639, 10.447, 1.096], [3.788, 5.388, 0.456], [1.715, 8.768, 3.634], [5.056, 6.204, 8.936], [3.101, 1.365, 7.213], [6.508, 6.674, 4.168], [1.296, 2.756, 9.56], [4.521, 4.868, 3.413], [9.928, 10.493, 9.299], [1.774, 9.534, 9.45], [0.507, 4.233, 4.541], [5.361, 1.063, 5.618], [3.438, 9.11, 0.704], [9.693, 5.78, 7.424], [4.793, 5.238, 6.243], [0.969, 9.73, 1.304], [4.843, 1.651, 9.615], [2.147, 3.291, 1.48], [0.846, 7.261, 5.696], [7.11, 0.587, 3.993], [7.209, 8.736, 8.254], [2.878, 10.055, 5.468], [9.994, 7.88, 0.378], [6.444, 2.691, 7.73], [5.512, 7.75, 1.118], [9.479, 10.385, 4.07], [8.46, 3.546, 0.599], [4.02, 7.76, 7.019], [7.589, 9.004, 0.064]], "Si": [[0.42, 9.588, 8.508], [1.715, 4.173, 8.731], [2.173, 10.019, 0.282], [4.489, 4.793, 9.767], [4.928, 6.509, 7.327], [1.437, 2.208, 0.494], [4.77, 9.085, 1.624], [8.43, 7.656, 0.772], [1.993, 0.62, 6.308], [9.869, 4.144, 7.227], [9.598, 3.011, 1.703], [7.609, 6.176, 3.051], [8.549, 0.74, 3.2], [10.521, 5.151, 3.381], [3.748, 5.136, 4.871], [8.324, 3.605, 4.317], [2.928, 9.914, 3.811], [7.369, 8.231, 6.722], [1.705, 7.194, 4.236], [1.418, 3.328, 5.609], [6.255, 2.353, 9.396], [5.79, 3.783, 3.014], [10.181, 7.276, 6.768], [8.03, 2.485, 7.144], [7.216, 10.599, 0.541], [6.76, 0.254, 5.633], [7.309, 4.762, 0.392]]}}, "run_times": ["melt and quench on the learned potential PET-MAD-S 1.6 (with VASP's single points, to correct its pressure), 6 runs (97 to 104 atoms): 6,224 to 9,276 s each on 4 vCPUs (AMD EPYC).", "r²SCAN+rVV10 relaxation in VASP, 6 runs (97 to 104 atoms): 316 to 969 s each on 16 vCPUs (AMD EPYC).", "r²SCAN response to a field in VASP, 4 runs (97 to 104 atoms): 588 to 2,348 s each on 16 vCPUs (AMD EPYC).", "r²SCAN+rVV10 force constants in VASP, 4 runs (97 to 104 atoms): 449 to 1,016 s each on 16 vCPUs (AMD EPYC, Intel Xeon).", "r²SCAN+rVV10 elastic constants in VASP, 6 runs (97 to 104 atoms): 409 to 961 s each on 16 vCPUs (AMD EPYC).", "HSE06 levels in VASP, 4 runs (97 to 104 atoms): 154 to 231 s each on 16 vCPUs (AMD EPYC).", "r²SCAN optical spectrum in VASP, 4 runs (97 to 104 atoms): 314 to 668 s each on 16 vCPUs (AMD EPYC, Intel Xeon)."]}